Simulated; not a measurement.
{"series": "recombinative desorption, as the site changes (reaction: C₂H₅* + H* → C₂H₆(g); crystal: InAs; face: (110); cover of the other sites: none)", "what_changes": "the site", "about": "These values are gathered from the members' own records, and the series may have further members that aren't given here. A pair of members is compared in the methods that have both. The methods disagree on it if two put it in opposite orders, each by more than any stated margin, and it's otherwise too close to tell if one is within that margin. Signs are counted likewise. A percentage is null where the mean size is within the margin. Agreement between methods doesn't show that they're right.", "quantities": [{"quantity": "the barrier from the lowest earlier minimum on the surface to the saddle, in eV", "methods_and_checks": ["Plane-wave PAW DFT on slabs in the DFT code, with no zero-point terms. A learned potential proposed the structures, r²SCAN+rVV10 converged them, and any other method is a single point on those. This sort of step missed our check against measurements. Against 6 measured barriers to the desorption of H₂ from Si, Ge and diamond, and of HCl and HBr from Ge, with zero-point terms added and the lowest of our mechanisms for each, r²SCAN+rVV10 was off by 0.33 eV on average (15% of their mean size), and too high in 4. On the same structures the error was 0.34 eV (15%) in HSE06-D3(BJ), 0.43 eV (19%) in rev-vdW-DF2, 0.49 eV (21%) in RPBE. Of 8 differences over 0.3 eV between those cases, r²SCAN+rVV10 had the right sign in 8, and was off by 0.63 eV (39%) on average. Most of the references rest on desorption peaks with an assumed prefactor, and are uncertain by about 15%. The largest misses, on diamond, are each for one mechanism. RPBE has no dispersion term, so can put a state that dispersion binds, as it does a large adsorbed molecule, far too high. The methods' agreement is therefore also counted without it."], "members": [{"member": "at two bonded surface atoms (In–C₂H₅ and As–H)", "r²SCAN+rVV10": 1.42, "HSE06-D3(BJ)": 1.51, "rev-vdW-DF2": 1.35, "RPBE": 1.42, "ωB97M-V": 1.71}, {"member": "at two top atoms that face each other across a trough (In–C₂H₅ and As–H)", "r²SCAN+rVV10": 0.84, "HSE06-D3(BJ)": 0.92, "rev-vdW-DF2": 0.81, "RPBE": 0.96, "ωB97M-V": 1.22}], "agreement": {"margin": 0.03, "all methods but RPBE": {"on_each_member's_sign": {"agree": 2, "disagree": 0}, "on_each_pair's_order": {"agree": 1, "disagree": 0}}, "all methods": {"on_each_member's_sign": {"agree": 2, "disagree": 0}, "on_each_pair's_order": {"agree": 1, "disagree": 0}}, "HSE06-D3(BJ) against r²SCAN+rVV10": {"on_each_member's_sign": {"agree": 2, "disagree": 0}, "on_each_pair's_order": {"agree": 1, "disagree": 0}, "mean_difference": 0.085, "mean_absolute_difference_as_percent_of_the_mean_size": 7.5, "mean_absolute_difference_in_changes_between_members_as_percent_of_their_mean_size": 1.7}, "rev-vdW-DF2 against r²SCAN+rVV10": {"on_each_member's_sign": {"agree": 2, "disagree": 0}, "on_each_pair's_order": {"agree": 1, "disagree": 0}, "mean_difference": -0.05, "mean_absolute_difference_as_percent_of_the_mean_size": 4.4, "mean_absolute_difference_in_changes_between_members_as_percent_of_their_mean_size": 6.9}, "ωB97M-V against r²SCAN+rVV10": {"on_each_member's_sign": {"agree": 2, "disagree": 0}, "on_each_pair's_order": {"agree": 1, "disagree": 0}, "mean_difference": 0.335, "mean_absolute_difference_as_percent_of_the_mean_size": 29.6, "mean_absolute_difference_in_changes_between_members_as_percent_of_their_mean_size": 15.5}, "RPBE against r²SCAN+rVV10": {"on_each_member's_sign": {"agree": 2, "disagree": 0}, "on_each_pair's_order": {"agree": 1, "disagree": 0}, "mean_difference": 0.06, "mean_absolute_difference_as_percent_of_the_mean_size": 5.3, "mean_absolute_difference_in_changes_between_members_as_percent_of_their_mean_size": 20.7}}}, {"quantity": "the largest rise on the whole way from the reactants to the products, any desorption included, in eV", "methods_and_checks": ["Plane-wave PAW DFT on slabs in the DFT code, with no zero-point terms. A learned potential proposed the structures, r²SCAN+rVV10 converged them, and any other method is a single point on those. This sort of step missed our check against measurements. Against 6 measured barriers to the desorption of H₂ from Si, Ge and diamond, and of HCl and HBr from Ge, with zero-point terms added and the lowest of our mechanisms for each, r²SCAN+rVV10 was off by 0.33 eV on average (15% of their mean size), and too high in 4. On the same structures the error was 0.34 eV (15%) in HSE06-D3(BJ), 0.43 eV (19%) in rev-vdW-DF2, 0.49 eV (21%) in RPBE. Of 8 differences over 0.3 eV between those cases, r²SCAN+rVV10 had the right sign in 8, and was off by 0.63 eV (39%) on average. Most of the references rest on desorption peaks with an assumed prefactor, and are uncertain by about 15%. The largest misses, on diamond, are each for one mechanism. RPBE has no dispersion term, so can put a state that dispersion binds, as it does a large adsorbed molecule, far too high. The methods' agreement is therefore also counted without it."], "members": [{"member": "at two bonded surface atoms (In–C₂H₅ and As–H)", "r²SCAN+rVV10": 1.42, "HSE06-D3(BJ)": 1.51, "rev-vdW-DF2": 1.35, "RPBE": 1.42, "ωB97M-V": 1.71}, {"member": "at two top atoms that face each other across a trough (In–C₂H₅ and As–H)", "r²SCAN+rVV10": 0.84, "HSE06-D3(BJ)": 0.92, "rev-vdW-DF2": 0.81, "RPBE": 0.96, "ωB97M-V": 1.22}], "agreement": {"margin": 0.03, "all methods but RPBE": {"on_each_member's_sign": {"agree": 2, "disagree": 0}, "on_each_pair's_order": {"agree": 1, "disagree": 0}}, "all methods": {"on_each_member's_sign": {"agree": 2, "disagree": 0}, "on_each_pair's_order": {"agree": 1, "disagree": 0}}, "HSE06-D3(BJ) against r²SCAN+rVV10": {"on_each_member's_sign": {"agree": 2, "disagree": 0}, "on_each_pair's_order": {"agree": 1, "disagree": 0}, "mean_difference": 0.085, "mean_absolute_difference_as_percent_of_the_mean_size": 7.5, "mean_absolute_difference_in_changes_between_members_as_percent_of_their_mean_size": 1.7}, "rev-vdW-DF2 against r²SCAN+rVV10": {"on_each_member's_sign": {"agree": 2, "disagree": 0}, "on_each_pair's_order": {"agree": 1, "disagree": 0}, "mean_difference": -0.05, "mean_absolute_difference_as_percent_of_the_mean_size": 4.4, "mean_absolute_difference_in_changes_between_members_as_percent_of_their_mean_size": 6.9}, "ωB97M-V against r²SCAN+rVV10": {"on_each_member's_sign": {"agree": 2, "disagree": 0}, "on_each_pair's_order": {"agree": 1, "disagree": 0}, "mean_difference": 0.335, "mean_absolute_difference_as_percent_of_the_mean_size": 29.6, "mean_absolute_difference_in_changes_between_members_as_percent_of_their_mean_size": 15.5}, "RPBE against r²SCAN+rVV10": {"on_each_member's_sign": {"agree": 2, "disagree": 0}, "on_each_pair's_order": {"agree": 1, "disagree": 0}, "mean_difference": 0.06, "mean_absolute_difference_as_percent_of_the_mean_size": 5.3, "mean_absolute_difference_in_changes_between_members_as_percent_of_their_mean_size": 20.7}}}, {"quantity": "the reaction energy, in eV", "methods_and_checks": ["Plane-wave PAW DFT on slabs in the DFT code, with no zero-point terms. A learned potential proposed the structures, r²SCAN+rVV10 converged them, and any other method is a single point on those. This sort of step missed our check against measurements. Against 6 measured barriers to the desorption of H₂ from Si, Ge and diamond, and of HCl and HBr from Ge, with zero-point terms added and the lowest of our mechanisms for each, r²SCAN+rVV10 was off by 0.33 eV on average (15% of their mean size), and too high in 4. On the same structures the error was 0.34 eV (15%) in HSE06-D3(BJ), 0.43 eV (19%) in rev-vdW-DF2, 0.49 eV (21%) in RPBE. Of 8 differences over 0.3 eV between those cases, r²SCAN+rVV10 had the right sign in 8, and was off by 0.63 eV (39%) on average. Most of the references rest on desorption peaks with an assumed prefactor, and are uncertain by about 15%. The largest misses, on diamond, are each for one mechanism. RPBE has no dispersion term, so can put a state that dispersion binds, as it does a large adsorbed molecule, far too high. The methods' agreement is therefore also counted without it."], "members": [{"member": "at two bonded surface atoms (In–C₂H₅ and As–H)", "r²SCAN+rVV10": -0.44, "HSE06-D3(BJ)": -0.38, "rev-vdW-DF2": -0.53, "RPBE": -0.96, "ωB97M-V": -0.37}, {"member": "at two top atoms that face each other across a trough (In–C₂H₅ and As–H)", "r²SCAN+rVV10": -0.81, "HSE06-D3(BJ)": -0.76, "rev-vdW-DF2": -0.85, "RPBE": -1.3, "ωB97M-V": -0.78}], "agreement": {"margin": 0.03, "all methods but RPBE": {"on_each_member's_sign": {"agree": 2, "disagree": 0}, "on_each_pair's_order": {"agree": 1, "disagree": 0}}, "all methods": {"on_each_member's_sign": {"agree": 2, "disagree": 0}, "on_each_pair's_order": {"agree": 1, "disagree": 0}}, "HSE06-D3(BJ) against r²SCAN+rVV10": {"on_each_member's_sign": {"agree": 2, "disagree": 0}, "on_each_pair's_order": {"agree": 1, "disagree": 0}, "mean_difference": 0.055, "mean_absolute_difference_as_percent_of_the_mean_size": 8.8, "mean_absolute_difference_in_changes_between_members_as_percent_of_their_mean_size": 2.7}, "rev-vdW-DF2 against r²SCAN+rVV10": {"on_each_member's_sign": {"agree": 2, "disagree": 0}, "on_each_pair's_order": {"agree": 1, "disagree": 0}, "mean_difference": -0.065, "mean_absolute_difference_as_percent_of_the_mean_size": 10.4, "mean_absolute_difference_in_changes_between_members_as_percent_of_their_mean_size": 13.5}, "ωB97M-V against r²SCAN+rVV10": {"on_each_member's_sign": {"agree": 2, "disagree": 0}, "on_each_pair's_order": {"agree": 1, "disagree": 0}, "mean_difference": 0.05, "mean_absolute_difference_as_percent_of_the_mean_size": 8.0, "mean_absolute_difference_in_changes_between_members_as_percent_of_their_mean_size": 10.8}, "RPBE against r²SCAN+rVV10": {"on_each_member's_sign": {"agree": 2, "disagree": 0}, "on_each_pair's_order": {"agree": 1, "disagree": 0}, "mean_difference": -0.505, "mean_absolute_difference_as_percent_of_the_mean_size": 80.8, "mean_absolute_difference_in_changes_between_members_as_percent_of_their_mean_size": 8.1}}}]}